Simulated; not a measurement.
{"formula": "ScGaBr4", "space_group": "C2/m", "property": "spin–orbit splittings at the band edges", "method": {"name": "r²SCAN with spin–orbit coupling", "program": "dft", "known_error": "In our tests on 11 semiconductors with no atom heavier than tellurium, r²SCAN's split-off energies were typically 5% under the measured ones (in Carrier and Wei, arXiv:cond-mat/0403409), while its gaps are usually too narrow, and its spin splittings have had only one test against measurement (Sakano et al., arXiv:1205.3005)."}, "notes": ["The bands, and so the gap, were made self-consistent with spin–orbit coupling, with no atom moved.", "The crystal has an inversion, which with time reversal keeps every level twofold, so no band's spins are split.", "Coordinates of k are in the reciprocal axes of the conventional cell.", "The remaining notes are on the crystal's structure and ground state.", "The gap of a halide in r²SCAN+rVV10 is typically 25 to 35% too narrow, by our tests."], "structure": {"cell": {"a": 14.05, "b": 3.941, "c": 7.621, "beta": 120.01}, "sites": [["Sc", "2a", 0, 0, 0], ["Ga", "2d", 0, 0.5, 0.5], ["Br", "4i", 0.1225, 0, 0.8364], ["Br", "4i", 0.3743, 0, 0.7441]], "relaxed_in": "r²SCAN+rVV10", "starting_structure": "a calculated one from the Alexandria database"}, "values": {"r²SCAN_gap_without_the_coupling_eV": 1.31, "r²SCAN_gap_with_the_coupling_eV": 1.29, "valence_top_at": "zone-boundary point k = (0, 0, 0.5)", "conduction_bottom_at": "Γ", "valence_spin_splitting_meV": 0, "valence_spin_splitting_coefficient_α_eV_Å": 0, "conduction_spin_splitting_meV": 0, "conduction_spin_splitting_coefficient_α_eV_Å": 0}, "ground_state": {"method": "r²SCAN+rVV10", "program": "dft", "energy_above_hull_meV_per_atom": 88, "magnetic_order": "none"}, "notes_on_the_results": {"notes": ["Without the coupling, neither edge is a threefold level that lies clear of the other bands, so no split-off energy is given."]}, "run_times": {"this_property": ["r²SCAN single point, 2 runs (6 atoms): 6 s (48 k-points) and 10 s (225 k-points) on 4 vCPUs (Intel Xeon).", "r²SCAN single point with band energies, 2 runs (6 atoms, 48 k-points): 4 s (bands at 22 k-points) and 13 s (bands at 105 k-points) on 4 vCPUs.", "r²SCAN+SOC single point with band energies (6 atoms, 48 k-points, with a search for the band edges over many further k-points): 6 s on 16 vCPUs (AMD EPYC).", "Together these used 3.8 vCPU-minutes."]}}